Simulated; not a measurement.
{"material": "amorphous SiO₂/largely crystalline HfO₂ with an oxide layer of Ti, at 3.6×10¹⁴ cations/cm²", "family": "thinner and thicker dipole layers between amorphous silica and largely crystalline hafnia", "design": {"dopant": "Ti", "codopant": null, "share": 50, "cations": 4}, "added_cations_1e14_per_cm2": {"Ti": 3.63}, "method": "Learned potentials made this structure. NEP89 quenched the two films, and PET-MAD relaxed them, and then, with every mass set to 25 u, melted the middle of the stack at 5000 K, held it at 3200 K for 4.5 ps, cooled it to 1400 K in 9 ps and then to 100 K, and relaxed it. r²SCAN at 500 eV (PAW, Γ point, dipole correction) then relaxed it for up to 12 steps, towards 0.12 eV/Å. Atoms tagged 0 stayed where the potentials put them, and those tagged 2 moved as one body. The undoped stacks' and crystalline oxides' values were calculated beforehand in the DFT code, with the same PAW files. A threshold shift is the vacuum step of a blank, which is the same stack with a layer of HfO₂, less this stack's. The blank's layer has as many cations as this one. What HSE06 adds to the blank is taken from a blank with eight. No cell was tested for whether bonds still join the silica to the hafnia.", "check_against_measurements": "At this dose the method failed its check. With La, Al and Y, mean shifts from the blank were 0.165 V off, where predicting no shift gives 0.166, though the three came out in the measured order. From the stack with no layer, which wasn't the check's zero, they were 0.05 V off. The measured values were interpolated or scaled from other doses, and the other elements and quantities are unchecked at this one. Measured with Ti alone, in other stacks: about +0.25 V for 1 nm of its oxide (Maeng et al., Applied Physics Letters 96, 082905, 2010).", "limits": "There is no silicon channel, gate metal or fixed charge, and the layer was put at the interface by hand. The potentials have no explicit long-range electrostatics. PET-MAD's energies favour large dipoles more than r²SCAN's do, so it probably exaggerates differences between layers. The slab's free faces can set its gap. The melt's height is fixed by an assumed volume for each oxide, which the added thickness mostly repeats.", "note": "This is one small glass. Its step scatters from glass to glass by 0.6 to 1.2 V, depending on the layer, so only the mean of many is a prediction. A state's shares are as the DFT code divides it among the atoms, and another division would give other shares.", "zero_of_the_shifts": "The blank only adds HfO₂ to HfO₂, which should shift nothing, yet its vacuum step lies 0.21 ± 0.05 V from that of the stack with no layer, for an unknown cause. So the zero of these shifts is unsure by about that much, and those from the blank were mostly more negative than the measured ones. This layer's mean shift is negative from the blank and positive from the stack with no layer, so the calculation doesn't show which way it moves a threshold.", "threshold_shift_of_all_cells_V": {"mean": -0.083, "standard_error": 0.065, "cells": 126, "mean_from_the_stack_with_no_layer": 0.122}, "r2SCAN": {"vacuum_step_hafnia_less_silica_eV": -1.619, "slab_gap_eV": 3.261, "highest_filled_state_shares": {"O": 0.96, "Si": 0.02, "Hf": 0.02, "Ti": 0.01}, "lowest_empty_state_shares": {"O": 0.21, "Si": 0.01, "Hf": 0.06, "Ti": 0.72}, "threshold_shift_V": 0.431, "largest_force_left_eV_per_angstrom": 0.151, "dopants": {"Ti": {"effective_coordination_number": 4.09, "oxygen_bond_angstrom": 1.853, "share_of_its_oxygens_on_Si": 0.6, "share_of_its_oxygens_on_Hf": 0.33}}, "Si_O_Si_bridges": 39, "oxygens_on_one_Si": 18, "O_O_bonds": 0}, "structure_from_the_learned_potentials": {"cell_angstrom": [10.5, 10.5, 28.0], "elements": "O O O O O O Si O O O O O Si Si O O Si O O Si O O Si Si O O O Si O Si Si O O O O O Si O O O Si O O Si Si Si O Si Si Si Si Si O O Si Si O O O O O Si O O Si O O O O O O O Hf O Hf Hf O Hf Hf Hf O Hf O O O O O O O Hf Hf O Hf Hf O O O O Hf O O O Hf O O O O Hf O O O O O Hf O O O Hf Hf Hf O Hf O O O Hf Hf O O O O O O O O O O Hf Hf O O O Hf O Ti O Ti Ti O O O O O O O Ti", "tags": "110111010000111101000011111101010110011010100010111110011111100110000001211121212222122121212111212211212112111221112111122221221122122221211122111111111111", "positions_angstrom": [[8.59, 4.631, 10.7], [9.423, 8.174, 13.645], [5.738, 10.232, 6.417], [1.181, 9.55, 18.146], [6.204, 5.358, 13.844], [4.635, 2.35, 9.848], [6.43, 6.566, 7.646], [7.473, 6.727, 12.079], [1.25, 0.537, 7.53], [0.655, 1.933, 5.41], [3.642, 8.702, 6.856], [6.142, 5.999, 9.167], [4.661, 3.63, 10.822], [4.828, 6.358, 10.067], [10.053, 1.332, 9.204], [4.918, 10.404, 15.567], [0.728, 7.141, 8.047], [2.166, 1.787, 9.643], [9.621, 7.134, 5.5], [8.644, 1.46, 8.385], [10.139, 5.967, 7.804], [3.02, 0.403, 5.738], [2.695, 3.01, 13.203], [0.496, 1.72, 15.886], [6.448, 8.025, 14.056], [8.158, 2.463, 12.12], [0.37, 9.049, 11.542], [2.856, 7.672, 13.281], [0.461, 9.756, 5.305], [6.028, 6.755, 12.947], [0.999, 1.764, 8.567], [4.033, 4.948, 10.136], [2.16, 6.698, 7.394], [1.148, 7.511, 9.538], [6.22, 3.819, 11.132], [4.944, 6.432, 6.931], [1.363, 0.512, 5.914], [7.772, 2.436, 9.392], [9.15, 0.152, 12.753], [7.773, 0.113, 8.159], [3.648, 1.104, 9.667], [8.379, 9.39, 5.988], [5.093, 3.597, 18.993], [7.14, 9.61, 7.045], [4.124, 10.233, 6.795], [3.674, 7.267, 7.566], [3.851, 3.442, 12.182], [10.28, 2.947, 6.395], [0.82, 7.563, 11.09], [10.186, 9.438, 12.955], [3.726, 0.215, 12.577], [7.701, 3.286, 10.776], [2.18, 7.157, 11.907], [0.056, 8.493, 7.451], [9.87, 8.713, 5.998], [5.741, 0.881, 14.583], [2.726, 1.37, 13.138], [1.839, 7.485, 14.504], [1.255, 3.674, 12.885], [3.368, 9.253, 13.203], [9.194, 5.204, 13.215], [9.252, 5.818, 6.448], [8.962, 2.128, 6.933], [5.108, 6.903, 11.563], [8.771, 5.83, 11.79], [9.746, 4.379, 5.804], [3.961, 7.389, 9.161], [6.796, 8.162, 7.709], [7.65, 5.815, 6.853], [4.055, 0.388, 8.288], [0.745, 3.134, 7.71], [3.707, 0.124, 10.954], [5.172, 6.551, 21.165], [8.631, 6.75, 18.949], [2.825, 0.249, 17.66], [8.22, 8.042, 15.174], [5.172, 2.667, 22.638], [7.001, 7.747, 18.492], [3.422, 3.963, 22.268], [1.06, 8.897, 15.697], [1.672, 2.667, 22.641], [6.924, 9.214, 22.266], [10.422, 0.184, 20.88], [6.922, 2.713, 20.684], [8.046, 6.23, 15.861], [5.175, 7.919, 22.636], [5.172, 10.359, 22.69], [8.432, 3.365, 14.757], [3.42, 2.712, 20.683], [10.237, 2.752, 18.517], [3.422, 9.213, 22.266], [8.516, 9.258, 18.793], [6.92, 3.963, 22.268], [8.192, 0.144, 17.389], [4.211, 9.678, 18.596], [5.079, 7.344, 16.957], [3.422, 0.185, 20.876], [10.068, 6.598, 11.265], [8.67, 6.549, 21.166], [10.426, 7.963, 20.68], [1.889, 1.588, 18.978], [4.262, 7.03, 13.854], [10.423, 9.211, 22.267], [1.228, 4.263, 18.823], [3.424, 5.436, 20.879], [0.491, 5.052, 15.276], [6.65, 1.396, 17.522], [1.672, 6.549, 21.164], [0.787, 9.881, 14.011], [8.759, 3.944, 18.143], [8.67, 1.484, 19.098], [8.673, 7.918, 22.637], [8.672, 10.36, 22.695], [1.294, 5.315, 17.082], [3.234, 4.818, 17.133], [5.269, 6.834, 19.181], [10.423, 2.711, 20.686], [6.93, 3.089, 18.434], [10.354, 8.144, 18.562], [3.146, 3.38, 18.717], [0.377, 7.162, 16.861], [5.174, 1.3, 21.166], [3.424, 7.962, 20.681], [1.672, 5.109, 22.691], [5.172, 5.109, 22.693], [4.831, 8.418, 15.398], [1.672, 1.299, 21.168], [8.674, 2.668, 22.641], [7.03, 8.922, 16.714], [7.366, 0.68, 14.72], [8.669, 5.109, 22.694], [6.921, 5.435, 20.878], [1.778, 6.892, 18.921], [6.926, 7.964, 20.68], [1.672, 7.917, 22.635], [6.925, 0.187, 20.878], [1.673, 10.358, 22.694], [3.637, 7.804, 18.43], [10.421, 3.963, 22.27], [9.526, 9.256, 16.253], [2.987, 8.783, 16.515], [1.629, 0.572, 16.001], [8.674, 1.3, 21.169], [10.42, 5.435, 20.88], [4.376, 3.437, 15.971], [5.256, 0.544, 13.055], [10.328, 4.075, 14.02], [7.268, 4.718, 15.181], [6.169, 4.161, 16.589], [3.718, 2.145, 17.161], [0.925, 3.053, 16.728], [3.105, 3.568, 14.691], [9.762, 1.342, 16.891], [10.419, 2.01, 14.398], [5.407, 2.425, 14.871], [8.601, 1.62, 13.634]]}, "structure_after_r2SCAN": {"cell_angstrom": [10.5, 10.5, 28.0], "elements": "O O O O O O Si O O O O O Si Si O O Si O O Si O O Si Si O O O Si O Si Si O O O O O Si O O O Si O O Si Si Si O Si Si Si Si Si O O Si Si O O O O O Si O O Si O O O O O O O Hf O Hf Hf O Hf Hf Hf O Hf O O O O O O O Hf Hf O Hf Hf O O O O Hf O O O Hf O O O O Hf O O O O O Hf O O O Hf Hf Hf O Hf O O O Hf Hf O O O O O O O O O O Hf Hf O O O Hf O Ti O Ti Ti O O O O O O O Ti", "tags": "110111010000111101000011111101010110011010100010111110011111100110000001211121212222122121212111212211212112111221112111122221221122122221211122111111111111", "positions_angstrom": [[8.762, 4.267, 10.904], [9.113, 8.054, 13.442], [5.738, 10.232, 6.417], [1.163, 8.991, 18.008], [6.225, 5.097, 13.722], [4.638, 2.207, 9.998], [6.43, 6.566, 7.646], [7.564, 6.45, 11.847], [1.25, 0.537, 7.53], [0.655, 1.933, 5.41], [3.642, 8.702, 6.856], [6.142, 5.999, 9.167], [4.637, 3.581, 10.825], [4.792, 6.286, 10.038], [10.049, 1.344, 9.206], [4.834, 10.045, 15.508], [0.728, 7.141, 8.047], [2.166, 1.771, 9.646], [9.621, 7.134, 5.5], [8.644, 1.46, 8.385], [10.139, 5.967, 7.804], [3.02, 0.403, 5.738], [2.66, 2.834, 13.119], [0.469, 1.247, 15.715], [6.39, 7.638, 13.922], [7.801, 2.189, 12.125], [0.458, 8.825, 11.697], [2.683, 7.468, 13.261], [0.461, 9.756, 5.305], [6.22, 6.442, 12.752], [0.999, 1.764, 8.567], [4.007, 4.86, 10.054], [2.16, 6.698, 7.394], [1.122, 7.537, 9.533], [6.206, 3.869, 11.05], [4.944, 6.432, 6.931], [1.363, 0.512, 5.914], [7.72, 2.391, 9.374], [9.161, 0.056, 12.514], [7.773, 0.113, 8.159], [3.613, 1.019, 9.684], [8.379, 9.39, 5.988], [5.068, 3.16, 18.996], [7.14, 9.61, 7.045], [4.124, 10.233, 6.795], [3.674, 7.267, 7.566], [3.841, 3.43, 12.208], [10.28, 2.947, 6.395], [0.872, 7.388, 11.09], [10.047, 9.275, 12.949], [3.588, -0.04, 12.473], [7.625, 3.133, 10.805], [2.239, 6.89, 11.812], [0.056, 8.493, 7.451], [9.87, 8.713, 5.998], [5.646, 0.511, 14.491], [2.661, 1.208, 12.956], [1.424, 7.295, 14.246], [1.221, 3.505, 12.804], [3.086, 9.064, 13.104], [9.223, 5.188, 13.365], [9.252, 5.818, 6.448], [8.962, 2.128, 6.933], [5.101, 6.708, 11.59], [8.922, 5.592, 11.825], [9.746, 4.379, 5.804], [3.961, 7.389, 9.161], [6.796, 8.162, 7.709], [7.65, 5.815, 6.853], [4.055, 0.388, 8.288], [0.745, 3.134, 7.71], [3.601, -0.093, 10.852], [5.204, 5.816, 21.051], [8.667, 6.085, 18.83], [2.91, -0.295, 17.512], [8.168, 7.605, 15.084], [5.203, 1.932, 22.524], [7.022, 7.032, 18.25], [3.453, 3.228, 22.154], [0.98, 8.511, 15.71], [1.704, 1.932, 22.526], [6.955, 8.479, 22.152], [10.454, -0.551, 20.766], [6.953, 1.978, 20.57], [7.85, 5.871, 16.01], [5.206, 7.184, 22.522], [5.203, 9.624, 22.576], [8.378, 3.128, 14.652], [3.452, 1.977, 20.569], [10.269, 2.076, 18.43], [3.454, 8.478, 22.152], [8.404, 8.572, 18.637], [6.951, 3.228, 22.154], [8.176, -0.389, 17.332], [4.243, 9.07, 18.488], [5.114, 6.8, 16.87], [3.454, -0.55, 20.762], [10.167, 6.355, 11.208], [8.702, 5.814, 21.052], [10.457, 7.228, 20.565], [1.934, 0.949, 18.872], [3.942, 6.83, 14.035], [10.454, 8.476, 22.153], [1.25, 3.617, 18.834], [3.455, 4.7, 20.765], [0.574, 4.6, 15.284], [6.67, 0.916, 17.55], [1.703, 5.814, 21.05], [0.371, 9.736, 14.235], [8.761, 3.278, 18.232], [8.88, 0.646, 18.988], [8.704, 7.183, 22.523], [8.703, 9.625, 22.581], [1.274, 4.782, 17.153], [3.221, 4.309, 17.137], [5.303, 6.182, 19.063], [10.454, 1.976, 20.572], [6.844, 2.659, 18.34], [10.309, 7.588, 18.477], [3.143, 2.8, 18.694], [0.38, 6.643, 16.808], [5.205, 0.565, 21.051], [3.455, 7.227, 20.567], [1.703, 4.374, 22.577], [5.203, 4.374, 22.578], [4.851, 8.013, 15.387], [1.703, 0.564, 21.054], [8.705, 1.933, 22.527], [6.931, 8.482, 16.498], [7.285, 0.325, 14.564], [8.7, 4.374, 22.58], [6.952, 4.7, 20.764], [1.81, 6.233, 18.803], [6.957, 7.228, 20.566], [1.703, 7.182, 22.521], [6.956, -0.548, 20.764], [1.704, 9.623, 22.579], [3.676, 7.185, 18.336], [10.452, 3.228, 22.156], [9.458, 8.646, 16.261], [2.981, 8.269, 16.4], [1.677, 0.166, 15.946], [8.706, 0.565, 21.055], [10.451, 4.7, 20.766], [4.296, 3.015, 15.928], [5.123, 0.18, 12.981], [10.324, 3.82, 13.977], [7.17, 4.382, 15.14], [6.129, 3.721, 16.544], [3.751, 1.664, 17.092], [0.882, 2.53, 16.682], [3.02, 3.2, 14.672], [9.699, 0.798, 16.655], [10.375, 1.802, 14.301], [5.359, 2.066, 14.783], [8.486, 1.355, 13.546]]}, "run_times": ["melt and quench of 2 cells with the learned potential PET-MAD, 64 runs (156 atoms): 2,020 to 5,730 s each on 4 vCPUs (AMD EPYC, Intel Xeon).", "r²SCAN relaxation, 128 runs (156 atoms): 102 to 724 s each on 16 vCPUs (AMD EPYC, Intel Xeon).", "HSE06 single point, 4 runs (156 atoms): 364 to 575 s each on 16 vCPUs (AMD EPYC)."]}